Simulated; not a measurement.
{"formula": "InAl3Sb4", "space_group": "P-43m", "property": "point defect", "of": {"defect": "Sb on Al's site"}, "method": {"name": "r²SCAN+rVV10 supercell at one k-point, searched from several starting structures in PBEsol, corrected for its size, and set against HSE06's band edges", "program": "VASP 6.6.1, with our DFT code for the band edges and the permittivity, and pydefect 0.10.1 for the correction", "known_error": "This sort of defect wasn't checked systematically, but donors' levels deeper than 0.1 eV were 0.4 eV from measured ones on average, and anion vacancies' 0.6 eV; formation energies were 0.5 eV off for Schottky and Frenkel pairs, nearly all in halides, and a like calculation of neutral oxygen vacancies was 0.8 eV off."}, "notes": ["Charges from +2 to −2 were calculated, in a supercell of 48 atoms whose images lie 10.8 Å apart. There, at one mean-value k-point, away from Γ, VASP relaxed 14 defect structures with PBEsol, and then, with r²SCAN+rVV10, the best at each charge that the defect held. A relaxation stops, often at its first step in the second functional, once it is predicted to gain under 4 meV more in the first or 8 meV in the second, and that gain is counted. One that runs out of steps may have up to 50 meV left. The size correction (after Kumagai and Oba) uses a static permittivity of 12.5.", "Only the nearest neighbours are listed, so longer bonds may be left out.", "The remaining notes are on the crystal's structure and ground state.", "Without spin–orbit coupling, a narrow gap in r²SCAN+rVV10 of a compound of Sb, Te, Hg or Tl can be too wide as well as too narrow.", "With spin–orbit coupling a gap in r²SCAN+rVV10 is usually too narrow, so it needn't be nearer the real one than the gap without."], "caution": "Some of these results are doubtful; see the notes after them.", "structure": {"cell": {"a": 6.245}, "sites": [["In", "1a", 0, 0, 0], ["Al", "3c", 0, 0.5, 0.5], ["Sb", "4e", 0.2582, 0.2582, 0.2582]], "relaxed_in": "r²SCAN+rVV10", "starting_structure": "an ordered model of a disordered alloy, made by putting other elements into a structure from the Materials Project or the Crystallography Open Database and relaxing it with the learned potential PET-OMat"}, "values": {"host_band_gap_eV": 1.51, "stable_charges": [2, 1, 0], "transition_levels": [{"charges": "+2/+1", "above_valence_band_eV": 0.4, "below_conduction_band_eV": 1.1}, {"charges": "+1/0", "above_valence_band_eV": 0.81, "below_conduction_band_eV": 0.7}], "formation_energy_with_fermi_level_at_valence_band_top_eV": {"+2": 0.36, "+1": 0.77, "0": 1.57, "-1": 3.13, "-2": 4.8}, "formation_energy_with_fermi_level_in_mid_gap_eV": 1.52, "growth_for_these_energies": {"favours_the_defect": "most", "chemical_potentials_from_elements_at_0_K_eV": {"Sb": 0.0, "Al": -0.47}, "in_equilibrium_with": ["the phases into which the crystal would decompose, in its place", "elemental Sb", "solid InAlSb₂ from Alexandria"]}, "opposite_growth": {"chemical_potentials_from_elements_at_0_K_eV": {"Sb": -0.41, "Al": -0.07}, "in_equilibrium_with": ["the phases into which the crystal would decompose, in its place", "elemental In", "solid AlSb from the Materials Project"], "adds_to_formation_energy_eV": 0.81}, "unpaired_electrons": {"+2": 0, "+1": 1, "0": 0}, "capture_of_a_carrier": {"charge_before": 0, "captures": "hole", "zero_phonon_line_eV": 0.81, "relaxation_energy_eV": 0.07, "mean_phonon_energy_meV": null, "huang_rhys_factor": null, "classical_barrier_to_nonradiative_capture_eV": null, "emission_peak_if_radiative_eV": 0.74, "emission_width_at_300_K_eV": 0.14}}, "ground_state": {"method": "r²SCAN+rVV10", "program": "our DFT code", "energy_above_hull_meV_per_atom": 6, "magnetic_order": "none"}, "notes_on_the_results": {"notes": ["Aligned by the mean electrostatic potential, HSE06's valence-band top lies 0.18 eV below r²SCAN+rVV10's, and its conduction-band bottom 0.16 eV above r²SCAN+rVV10's, whose gap is 1.17 eV with the supercell's settings. These values leave out spin–orbit coupling, which narrows the ground state's gap by 0.21 eV. Unless it is said below, a deep level stays put while those edges move, so its depth changes by that edge's shift.", "No negative state was found to be stable in the gap (though the crossing (0/−1) lies only 0.05 eV inside the conduction band).", "At a charge of +2, it has 4 Sb at 2.85 Å, where Al had 4 Sb at 2.68 Å. At a charge of +1, with one unpaired electron and 78% of the atoms' spin on five Sb, it has 4 Sb at 2.90 Å, where Al had 4 Sb at 2.68 Å. At a charge of 0, it has 4 Sb at 2.95 Å, where Al had 4 Sb at 2.68 Å.", "At a charge of −2 it or the atoms near it can rearrange, but the best such structure that was found misses being stable by 0.21 eV where it comes nearest: it has 4 Sb at 2.88 to 3.43 Å, where Al had 4 Sb at 2.68 Å, and lies 1.1 Å off the site.", "These energies put the crystal 6 meV per atom above its competing phases of other formulas, which is within the functional's error, so it is taken as level with them, which narrows the chemical potentials' range or fixes them.", "At a charge of 0 the defect can capture a hole from the valence-band top, which frees 0.81 eV. The atoms then move, by 1.7 amu^½ Å in mass-weighted distance, and give 0.07 eV to phonons, so the emission peaks at 0.74 eV. They relax too little within the cell for the phonons' energy to be told from noise, but by a classical estimate the band is 0.14 eV wide at half its height at 300 K. As it came, that energy is 26 meV, for a Huang–Rhys factor of 2.7, which is only for information. The two states' parabolas cross 1.9 eV up, which is the classical barrier to capture without light. Any error in HSE06's gap passes into these energies. With so little relaxation the barrier can't be told from noise either. In our tests in GaN, this method's emission peaks were 0.15 to 0.9 eV too low."]}, "run_times": {"this_property": ["Our DFT code, r²SCAN single point, 2 runs (8 atoms): 6 s (54 k-points) and 9 s (256 k-points) on 4 vCPUs (AMD EPYC).", "Our DFT code, r²SCAN single point with band energies, 3 runs (8 atoms): from 7 s (54 k-points, bands at 19 k-points) to 7 s (5×5×5 k-mesh, bands at 4 k-points) on 4 vCPUs (AMD EPYC), summing to 21 s.", "Our DFT code, HSE06 single point (8 atoms, 54 k-points): 21 s on 16 vCPUs (AMD EPYC).", "Our DFT code, r²SCAN DFPT Γ-point phonons, permittivity and Born charges with their ground state (8 atoms, 5×5×5 k-mesh, 7×7×7 k-mesh for the density and further k-points of its own for the field's response): 38 s on 16 vCPUs (AMD EPYC).", "pydefect, finite-size charge corrections, 16 runs: 2 s each on 4 vCPUs (AMD EPYC), summing to 32 s.", "Its runs, timed or not, include those on the perfect crystal, and any on an element, but not those behind its hull of competing phases."]}}